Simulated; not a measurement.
{"material": "amorphous SiO₂/largely crystalline HfO₂ with an oxide layer of 50% Nd and 50% Sc, at 3.6×10¹⁴ cations/cm²", "family": "thinner and thicker dipole layers between amorphous silica and largely crystalline hafnia", "design": {"dopant": "Sc", "codopant": "Nd", "share": 50, "cations": 4}, "added_cations_1e14_per_cm2": {"Nd": 1.81, "Sc": 1.81}, "method": "Learned potentials made this structure. NEP89 quenched the two films, and PET-MAD relaxed them, and then, with every mass set to 25 u, melted the middle of the stack at 5000 K, held it at 3200 K for 4.5 ps, cooled it to 1400 K in 9 ps and then to 100 K, and relaxed it. r²SCAN in our DFT code at 500 eV (PAW, Γ point, dipole correction) then relaxed it for up to 12 steps, towards 0.12 eV/Å. Atoms tagged 0 stayed where the potentials put them, and those tagged 2 moved as one body. The undoped stacks' and crystalline oxides' values were calculated beforehand in our DFT code, with the same PAW files. A threshold shift is the vacuum step of a blank, which is the same stack with a layer of HfO₂, less this stack's. The learned potential is poor for open 4f shells, so it melted La in place of Nd, and only the DFT relaxation tells the two apart. There Nd is trivalent, with its 4f electrons held in the core, so their levels are left out of the gap. The blank's layer has as many cations as this one. What HSE06 adds to the blank is taken from a blank with eight. No cell was tested for whether bonds still join the silica to the hafnia.", "check_against_measurements": "At this dose the method failed its check. With La, Al and Y, mean shifts from the blank were 0.165 V off, where predicting no shift gives 0.166, though the three came out in the measured order. From the stack with no layer, which wasn't the check's zero, they were 0.05 V off. The measured values were interpolated or scaled from other doses, and the other elements and quantities are unchecked at this one. No measured shift was compared for Nd. Measured with Sc alone, in other stacks: −0.05 V for a whole film of its oxide, with fixed charge taken out (Adachi et al., ECS Transactions 11(4), 157, 2007).", "limits": "There is no silicon channel, gate metal or fixed charge, and the layer was put at the interface by hand. The potentials have no explicit long-range electrostatics. PET-MAD's energies favour large dipoles more than r²SCAN's do, so it probably exaggerates differences between layers. The slab's free faces can set its gap. The melt's height is fixed by an assumed volume for each oxide, which the added thickness mostly repeats.", "note": "This is one small glass. Its step scatters from glass to glass by 0.6 to 1.2 V, depending on the layer, so only the mean of many is a prediction. A state's shares are as our DFT code divides it among the atoms, and another division would give other shares.", "caution": "Some of these results are doubtful; see the notes after them.", "zero_of_the_shifts": "The blank only adds HfO₂ to HfO₂, which should shift nothing, yet its vacuum step lies 0.21 ± 0.05 V from that of the stack with no layer, for an unknown cause. So the zero of these shifts is unsure by about that much, and those from the blank were mostly more negative than the measured ones.", "threshold_shift_of_all_cells_V": {"mean": -0.239, "standard_error": 0.07, "cells": 127, "mean_from_the_stack_with_no_layer": -0.028}, "r2SCAN": {"vacuum_step_hafnia_less_silica_eV": 0.103, "slab_gap_eV": 4.044, "highest_filled_state_shares": {"O": 0.95, "Si": 0.0, "Hf": 0.05, "Sc": 0.0, "Nd": 0.0}, "lowest_empty_state_shares": {"O": 0.51, "Si": 0.08, "Hf": 0.15, "Sc": 0.24, "Nd": 0.03}, "threshold_shift_V": -1.89, "largest_force_left_eV_per_angstrom": 0.114, "dopants": {"Nd": {"effective_coordination_number": 5.46, "oxygen_bond_angstrom": 2.388, "share_of_its_oxygens_on_Si": 0.58, "share_of_its_oxygens_on_Hf": 0.75}, "Sc": {"effective_coordination_number": 4.45, "oxygen_bond_angstrom": 2.055, "share_of_its_oxygens_on_Si": 0.3, "share_of_its_oxygens_on_Hf": 0.9}}, "Si_O_Si_bridges": 41, "oxygens_on_one_Si": 14, "O_O_bonds": 0}, "structure_from_the_learned_potentials": {"cell_angstrom": [10.5, 10.5, 28.0], "elements": "O O O O O Si Si O Si Si Si Si O O O O O O Si O O O Si O Si Si O Si Si O O O O O O Si O O O O Si O O O O Si Si Si O O O Si Si Si O O O O O O O Si O O O Si O O Si Si O O Hf O O O Hf Hf O O O O Hf O O Hf O O Hf O Hf O O O Hf O O O O O Hf Hf O O O O O O O Hf O O O O O O O Hf Hf Hf Hf O O O O O Hf O O Hf Hf O O Hf Hf O O Hf Hf O Hf Hf O O Sc O O Nd O O Sc Nd O O", "tags": "0001110111010010110000111011001110100011000101001010110000100111100011111221121121211121112222111222211222222112111211222111222222121121121112211111111111", "positions_angstrom": [[0.65, 7.372, 8.715], [7.923, 1.244, 8.944], [8.606, 9.774, 5.931], [1.839, 5.62, 13.238], [2.618, 0.289, 11.264], [7.661, 6.852, 10.153], [7.054, 9.508, 6.374], [6.666, 7.838, 11.044], [8.002, 2.852, 9.328], [5.11, 7.755, 11.672], [3.577, 5.791, 7.306], [3.894, 0.229, 12.237], [9.646, 9.429, 8.239], [1.666, 3.479, 5.379], [8.99, 7.831, 10.228], [0.365, 2.667, 7.477], [10.452, 5.484, 11.356], [4.658, 9.316, 11.952], [6.63, 6.561, 7.109], [2.725, 1.775, 7.001], [2.504, 6.864, 6.707], [7.392, 6.573, 8.554], [2.663, 4.279, 12.748], [0.146, 1.252, 11.373], [5.246, 4.166, 17.456], [6.426, 0.661, 8.681], [5.623, 0.526, 10.043], [9.18, 4.496, 11.466], [10.016, 9.482, 6.671], [9.395, 3.806, 5.606], [9.191, 3.394, 10.262], [7.927, 5.52, 11.036], [3.195, 0.895, 19.084], [0.58, 0.2, 6.488], [7.447, 0.992, 11.893], [1.262, 1.297, 7.49], [8.175, 3.65, 7.919], [7.003, 2.709, 5.68], [6.614, 2.954, 10.281], [4.422, 6.904, 10.445], [0.353, 3.848, 6.33], [1.536, 0.612, 8.919], [5.041, 6.431, 7.398], [4.871, 1.62, 12.126], [3.737, 4.37, 6.56], [0.466, 8.74, 14.098], [5.783, 1.675, 5.989], [3.136, 2.977, 5.995], [9.261, 3.748, 12.897], [4.432, 2.27, 5.262], [1.486, 6.832, 17.012], [7.929, 3.869, 6.333], [3.107, 5.946, 10.296], [1.186, 0.373, 10.517], [6.676, 9.743, 7.947], [6.801, 7.912, 6.204], [5.627, 1.62, 7.624], [6.175, 0.134, 5.548], [3.532, 0.576, 13.783], [0.434, 5.36, 6.947], [0.163, 8.031, 6.254], [10.23, 8.481, 9.394], [0.435, 9.391, 10.52], [4.989, 6.964, 13.048], [0.212, 7.683, 12.845], [0.928, 6.899, 7.16], [2.892, 5.455, 8.738], [7.207, 5.324, 6.222], [6.193, 1.612, 11.15], [0.977, 6.444, 12.142], [3.119, 4.588, 11.194], [1.976, 6.925, 10.959], [7.573, 7.747, 15.684], [1.596, 0.117, 20.725], [10.34, 8.222, 22.735], [10.364, 6.362, 18.987], [4.564, 2.358, 14.593], [3.343, 1.533, 21.208], [4.224, 5.396, 17.851], [8.814, 1.339, 16.939], [6.844, 0.164, 22.68], [10.402, 9.196, 18.793], [10.341, 6.782, 21.212], [1.976, 8.979, 14.525], [1.587, 3.794, 17.855], [10.368, 7.876, 17.308], [5.091, 7.896, 20.921], [6.834, 6.827, 19.066], [2.34, 9.606, 18.95], [9.353, 4.038, 17.338], [5.092, 9.37, 22.31], [8.603, 5.368, 20.726], [3.342, 0.164, 22.681], [8.589, 7.894, 20.924], [0.018, 1.917, 13.355], [6.824, 4.553, 17.645], [6.445, 2.012, 14.719], [6.838, 8.222, 22.738], [5.092, 2.648, 20.918], [6.844, 5.413, 22.68], [5.092, 4.119, 22.309], [1.857, 5.58, 18.474], [1.695, 9.843, 17.13], [10.345, 5.413, 22.685], [3.342, 5.415, 22.683], [3.343, 8.224, 22.736], [8.603, 0.116, 20.726], [1.594, 5.367, 20.726], [10.344, 0.162, 22.683], [7.644, 0.433, 15.554], [0.886, 1.681, 15.293], [8.592, 2.645, 20.923], [3.132, 7.212, 19.155], [8.245, 9.271, 17.006], [5.652, 7.36, 16.307], [1.592, 7.895, 20.925], [5.999, 0.23, 16.591], [5.03, 7.317, 18.286], [3.341, 6.784, 21.21], [6.84, 6.784, 21.212], [1.592, 9.369, 22.311], [1.737, 2.995, 12.957], [4.338, 9.237, 18.301], [8.722, 6.665, 16.978], [5.097, 0.121, 20.725], [10.344, 2.972, 22.732], [8.593, 9.368, 22.31], [6.84, 2.974, 22.734], [1.595, 2.645, 20.921], [1.595, 4.118, 22.31], [8.813, 0.124, 18.591], [3.344, 2.973, 22.735], [7.163, 5.975, 14.659], [8.443, 5.405, 18.526], [6.841, 1.535, 21.21], [4.018, 4.153, 13.647], [5.202, 4.087, 15.789], [8.596, 4.119, 22.31], [5.134, 0.781, 18.267], [6.964, 0.967, 19.106], [2.262, 0.284, 15.48], [10.344, 1.532, 21.209], [5.093, 5.369, 20.724], [10.273, 1.467, 19.067], [0.167, 2.525, 17.4], [4.972, 2.769, 18.118], [9.986, 8.203, 15.277], [7.964, 3.791, 15.342], [10.414, 10.175, 13.499], [3.657, 1.542, 16.126], [5.171, 5.929, 14.688], [8.562, 9.652, 12.15], [8.855, 1.691, 14.374], [7.558, 9.25, 14.301]]}, "structure_after_r2SCAN": {"cell_angstrom": [10.5, 10.5, 28.0], "elements": "O O O O O Si Si O Si Si Si Si O O O O O O Si O O O Si O Si Si O Si Si O O O O O O Si O O O O Si O O O O Si Si Si O O O Si Si Si O O O O O O O Si O O O Si O O Si Si O O Hf O O O Hf Hf O O O O Hf O O Hf O O Hf O Hf O O O Hf O O O O O Hf Hf O O O O O O O Hf O O O O O O O Hf Hf Hf Hf O O O O O Hf O O Hf Hf O O Hf Hf O O Hf Hf O Hf Hf O O Sc O O Nd O O Sc Nd O O", "tags": "0001110111010010110000111011001110100011000101001010110000100111100011111221121121211121112222111222211222222112111211222111222222121121121112211111111111", "positions_angstrom": [[0.65, 7.372, 8.715], [7.923, 1.244, 8.944], [8.606, 9.774, 5.931], [1.813, 5.569, 13.21], [2.698, 0.208, 11.201], [7.71, 6.791, 10.14], [7.054, 9.508, 6.374], [6.724, 7.747, 11.054], [8.026, 2.842, 9.328], [5.15, 7.668, 11.639], [3.577, 5.791, 7.306], [3.982, 0.137, 12.156], [9.646, 9.429, 8.239], [1.666, 3.479, 5.379], [9.002, 7.815, 10.206], [0.365, 2.667, 7.477], [10.544, 5.399, 11.224], [4.755, 9.247, 11.83], [6.63, 6.561, 7.109], [2.725, 1.775, 7.001], [2.504, 6.864, 6.707], [7.392, 6.573, 8.554], [2.687, 4.241, 12.77], [0.279, 1.299, 11.34], [5.477, 3.883, 17.315], [6.426, 0.661, 8.681], [5.637, 0.529, 10.038], [9.267, 4.431, 11.418], [10.016, 9.482, 6.671], [9.395, 3.806, 5.606], [9.262, 3.33, 10.212], [8.007, 5.451, 10.977], [3.434, 0.534, 18.864], [0.58, 0.2, 6.488], [7.501, 0.911, 11.865], [1.262, 1.297, 7.49], [8.175, 3.65, 7.919], [7.003, 2.709, 5.68], [6.665, 2.944, 10.307], [4.489, 6.809, 10.408], [0.353, 3.848, 6.33], [1.536, 0.612, 8.919], [5.041, 6.431, 7.398], [4.909, 1.587, 12.091], [3.737, 4.37, 6.56], [0.452, 8.704, 13.899], [5.783, 1.675, 5.989], [3.136, 2.977, 5.995], [9.324, 3.721, 12.852], [4.432, 2.27, 5.262], [1.759, 6.353, 16.718], [7.929, 3.869, 6.333], [3.139, 5.895, 10.303], [1.242, 0.349, 10.51], [6.676, 9.743, 7.947], [6.801, 7.912, 6.204], [5.627, 1.62, 7.624], [6.175, 0.134, 5.548], [3.711, 0.39, 13.72], [0.434, 5.36, 6.947], [0.163, 8.031, 6.254], [10.245, 8.488, 9.395], [0.444, 9.393, 10.515], [4.998, 6.917, 13.018], [0.126, 7.598, 12.703], [0.928, 6.899, 7.16], [2.892, 5.455, 8.738], [7.207, 5.324, 6.222], [6.257, 1.584, 11.157], [0.993, 6.383, 12.074], [3.118, 4.538, 11.196], [2.043, 6.914, 10.956], [7.767, 7.561, 15.569], [1.855, -0.237, 20.511], [10.599, 7.868, 22.521], [10.648, 6.028, 18.756], [4.668, 2.258, 14.465], [3.602, 1.179, 20.995], [4.413, 5.073, 17.735], [8.996, 0.986, 16.802], [7.104, -0.19, 22.466], [10.674, 8.844, 18.522], [10.6, 6.428, 20.998], [1.991, 8.972, 14.145], [1.75, 3.431, 17.65], [10.736, 7.502, 17.065], [5.351, 7.542, 20.708], [7.115, 6.531, 18.867], [2.623, 9.209, 18.776], [9.504, 3.761, 17.07], [5.352, 9.016, 22.096], [8.862, 5.014, 20.512], [3.601, -0.19, 22.468], [8.848, 7.54, 20.71], [0.11, 1.787, 13.34], [7.041, 4.292, 17.493], [6.548, 1.849, 14.593], [7.098, 7.868, 22.524], [5.351, 2.294, 20.704], [7.103, 5.059, 22.467], [5.352, 3.765, 22.095], [2.141, 5.182, 18.246], [2.061, 9.302, 16.903], [10.604, 5.059, 22.471], [3.602, 5.06, 22.469], [3.602, 7.87, 22.522], [8.862, -0.238, 20.512], [1.854, 5.012, 20.512], [10.604, -0.192, 22.469], [7.738, 0.284, 15.415], [1.008, 1.279, 15.204], [8.852, 2.291, 20.709], [3.34, 6.952, 18.939], [8.229, 9.017, 16.899], [5.841, 7.098, 16.188], [1.851, 7.541, 20.711], [6.058, 0.01, 16.353], [5.276, 7.017, 18.153], [3.6, 6.43, 20.997], [7.099, 6.43, 20.998], [1.852, 9.015, 22.097], [1.816, 2.928, 13.041], [4.652, 8.92, 18.151], [8.985, 6.406, 16.737], [5.356, -0.233, 20.511], [10.603, 2.618, 22.519], [8.852, 9.014, 22.097], [7.1, 2.62, 22.52], [1.854, 2.291, 20.707], [1.854, 3.764, 22.096], [9.049, -0.246, 18.408], [3.604, 2.619, 22.521], [7.302, 5.831, 14.443], [8.708, 5.15, 18.308], [7.101, 1.181, 20.996], [4.07, 4.125, 13.621], [5.438, 3.92, 15.644], [8.855, 3.764, 22.096], [5.38, 0.469, 18.132], [7.217, 0.657, 18.91], [2.499, 0.03, 15.396], [10.603, 1.178, 20.995], [5.353, 5.015, 20.51], [10.518, 1.117, 18.854], [0.266, 2.208, 17.176], [5.215, 2.465, 17.93], [10.135, 8.118, 15.172], [8.033, 3.695, 15.185], [10.27, 10.083, 13.327], [3.736, 1.483, 15.964], [5.328, 5.785, 14.59], [8.47, 9.463, 12.06], [8.987, 1.717, 14.388], [7.672, 9.08, 14.165]]}, "notes_on_the_results": {"known_limit": "Where our DFT code holds a lanthanide's 4f shell in the core, it uses pslibrary's PAW files with an added f projector. That projector was set by agreement with VASP, so a repeat in VASP isn't wholly independent. "}, "run_times": ["melt and quench of 2 cells with the learned potential PET-MAD, 64 runs (154 atoms): 2,997 to 4,966 s each on 4 vCPUs (AMD EPYC, Intel Xeon).", "r²SCAN relaxation in our DFT code, 128 runs (154 atoms): 98 to 805 s each on 16 vCPUs (AMD EPYC, Intel Xeon).", "HSE06 single point in our DFT code, 4 runs (154 atoms): 372 to 585 s each on 16 vCPUs (AMD EPYC)."]}